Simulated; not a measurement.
{"series": "A molecule breaks one of a surface atom's bonds (the proton's relay: none; the surface: Ge(100)-(2×1), with one Br on each dimer atom; the site: 1; the bond: to *Ge (a back bond); the atom's end groups: Br; the atom's bonds to the solid: 3)", "what_changes": "the etchant", "about": "These values are gathered from the members' own records, and the series may have further members that aren't given here. A pair of members is compared in the methods that have both. The methods disagree on it if two put it in opposite orders, each by more than any stated margin, and it's otherwise too close to tell if one is within that margin. Signs are counted likewise. A percentage is null where the mean size is within the margin. Agreement between methods doesn't show that they're right.", "quantities": [{"quantity": "the adsorption energy, in eV", "methods_and_checks": ["Plane-wave PAW DFT on slabs in VASP 6.6.1, with no zero-point terms. A learned potential proposed the structures, r²SCAN+rVV10 converged them, and any other method is a single point on those. Where 17 saddles from the same search were set against experiments, mostly for small molecules on silicon and metals, r²SCAN+rVV10's energy from the gas was off by 0.38 eV on average (70% of their mean size), and too low in 16. Against seven measured activation energies of eliminations from silanes, halodisilanes and germanes in the gas, r²SCAN+rVV10 with zero-point terms was off by 0.18 eV on average (8%), and missed our mark on the changes between like reactions (0.28 eV off, or about 100% of their mean size). On those molecules ωB97M-V (7%) and CCSD(T) (5%) met our marks. The highest step of one atom's removal didn't predict the measured activation energies of eight whole etches of Si and SiO₂, and missed our mark. Three of those, all by halogens or their atoms, had a stage for which no path to a stable product was found, and the other five were off by 0.8 eV on average (about 80%). These checks, and any counts of repeated searches, are from calculations in our DFT code, another code. The quickest 26 of 28 steps that were searched afresh in both codes had the same sort of outcome, though in one a search found only a part of the path. Their r²SCAN+rVV10 barriers and other energies differed by a mean 0.018 eV (under 2%), and by at most 0.05 eV but for two reaction energies (0.13 and 0.28 eV), whose searches probably found different products. The other 2 weren't compared. RPBE has no dispersion term, so can put a state that dispersion binds, as it does a large adsorbed molecule, far too high. The methods' agreement is therefore also counted without it."], "members": [{"member": "Br₂", "note": "Its own record lists a doubt. A search for the etchant's first reaction there has a record of its own.", "r²SCAN+rVV10": -0.23, "HSE06-D3(BJ)": -0.27, "rev-vdW-DF2": -0.22, "RPBE": 0.13}, {"member": "HBr", "note": "Its own record lists a doubt.", "r²SCAN+rVV10": -0.21, "HSE06-D3(BJ)": -0.23, "rev-vdW-DF2": -0.2, "RPBE": 0.07}], "agreement": {"margin": 0.03, "all methods but RPBE": {"on_each_member's_sign": {"agree": 2, "disagree": 0}, "on_each_pair's_order": {"agree": 0, "disagree": 0, "too_close_to_tell": 1}}, "all methods": {"on_each_member's_sign": {"agree": 0, "disagree": 2}, "on_each_pair's_order": {"agree": 0, "disagree": 1}}, "HSE06-D3(BJ) against r²SCAN+rVV10": {"on_each_member's_sign": {"agree": 2, "disagree": 0}, "on_each_pair's_order": {"agree": 0, "disagree": 0, "too_close_to_tell": 1}, "mean_difference": -0.03, "mean_absolute_difference_as_percent_of_the_mean_size": 13.6, "mean_absolute_difference_in_changes_between_members_as_percent_of_their_mean_size": null}, "rev-vdW-DF2 against r²SCAN+rVV10": {"on_each_member's_sign": {"agree": 2, "disagree": 0}, "on_each_pair's_order": {"agree": 0, "disagree": 0, "too_close_to_tell": 1}, "mean_difference": 0.01, "mean_absolute_difference_as_percent_of_the_mean_size": 4.5, "mean_absolute_difference_in_changes_between_members_as_percent_of_their_mean_size": null}, "RPBE against r²SCAN+rVV10": {"on_each_member's_sign": {"agree": 0, "disagree": 2}, "on_each_pair's_order": {"agree": 0, "disagree": 0, "too_close_to_tell": 1}, "mean_difference": 0.32, "mean_absolute_difference_as_percent_of_the_mean_size": 145.5, "mean_absolute_difference_in_changes_between_members_as_percent_of_their_mean_size": null}}}, {"quantity": "the reaction energy, in eV", "methods_and_checks": ["Plane-wave PAW DFT on slabs in VASP 6.6.1, with no zero-point terms. A learned potential proposed the structures, r²SCAN+rVV10 converged them, and any other method is a single point on those. Where 17 saddles from the same search were set against experiments, mostly for small molecules on silicon and metals, r²SCAN+rVV10's energy from the gas was off by 0.38 eV on average (70% of their mean size), and too low in 16. Against seven measured activation energies of eliminations from silanes, halodisilanes and germanes in the gas, r²SCAN+rVV10 with zero-point terms was off by 0.18 eV on average (8%), and missed our mark on the changes between like reactions (0.28 eV off, or about 100% of their mean size). On those molecules ωB97M-V (7%) and CCSD(T) (5%) met our marks. The highest step of one atom's removal didn't predict the measured activation energies of eight whole etches of Si and SiO₂, and missed our mark. Three of those, all by halogens or their atoms, had a stage for which no path to a stable product was found, and the other five were off by 0.8 eV on average (about 80%). These checks, and any counts of repeated searches, are from calculations in our DFT code, another code. The quickest 26 of 28 steps that were searched afresh in both codes had the same sort of outcome, though in one a search found only a part of the path. Their r²SCAN+rVV10 barriers and other energies differed by a mean 0.018 eV (under 2%), and by at most 0.05 eV but for two reaction energies (0.13 and 0.28 eV), whose searches probably found different products. The other 2 weren't compared. RPBE has no dispersion term, so can put a state that dispersion binds, as it does a large adsorbed molecule, far too high. The methods' agreement is therefore also counted without it."], "members": [{"member": "Br₂", "note": "Its own record lists a doubt. A search for the etchant's first reaction there has a record of its own.", "r²SCAN+rVV10": -0.52, "HSE06-D3(BJ)": -0.54, "rev-vdW-DF2": -0.63, "RPBE": 1.04}, {"member": "HBr", "note": "Its own record lists a doubt.", "r²SCAN+rVV10": 0.47, "HSE06-D3(BJ)": 0.48, "rev-vdW-DF2": 0.4, "RPBE": 1.34}], "agreement": {"margin": 0.03, "all methods but RPBE": {"on_each_member's_sign": {"agree": 2, "disagree": 0}, "on_each_pair's_order": {"agree": 1, "disagree": 0}}, "all methods": {"on_each_member's_sign": {"agree": 1, "disagree": 1}, "on_each_pair's_order": {"agree": 1, "disagree": 0}}, "HSE06-D3(BJ) against r²SCAN+rVV10": {"on_each_member's_sign": {"agree": 2, "disagree": 0}, "on_each_pair's_order": {"agree": 1, "disagree": 0}, "mean_difference": -0.005, "mean_absolute_difference_as_percent_of_the_mean_size": 3.0, "mean_absolute_difference_in_changes_between_members_as_percent_of_their_mean_size": 3.0}, "rev-vdW-DF2 against r²SCAN+rVV10": {"on_each_member's_sign": {"agree": 2, "disagree": 0}, "on_each_pair's_order": {"agree": 1, "disagree": 0}, "mean_difference": -0.09, "mean_absolute_difference_as_percent_of_the_mean_size": 18.2, "mean_absolute_difference_in_changes_between_members_as_percent_of_their_mean_size": 4.0}, "RPBE against r²SCAN+rVV10": {"on_each_member's_sign": {"agree": 1, "disagree": 1}, "on_each_pair's_order": {"agree": 1, "disagree": 0}, "mean_difference": 1.22, "mean_absolute_difference_as_percent_of_the_mean_size": 245.5, "mean_absolute_difference_in_changes_between_members_as_percent_of_their_mean_size": 69.7}}}]}